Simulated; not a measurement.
{"fragment": "MoOI", "formula": "MoOI", "face": "tetragonal MoSi₂(110)", "about": "Part of a network of reactions for the thermal atomic layer deposition of MoSi2 on itself. The slab was cut from the crystal at rev-vdW-DF2's lattice (a = 3.215, c = 7.867 Å), and is 6.8 Å thick, with its lowest 50% of atoms held and Mo and Si outermost. In rev-vdW-DF2 its surface energy is 8% above that of the lowest face that was tried, (112), at chemical potentials midway between those of the film's equilibria with its two neighbouring solids. In rev-vdW-DF2's tests of this slab with Cl, CO and an adatom, a finer k-mesh than the energies' moved an energy of adsorption by up to 0.005 eV (0.2%), a wider cell (where the site was the same) by 0.007 eV (0.3%), and more held layers by 0.04 eV (2.1%), where the percentages are of those energies' mean size. The film is taken to be this form of the crystal, though it may grow in another, or be amorphous.", "method": "Plane-wave PAW DFT. rev-vdW-DF2 made the structures and vibrations, from starts that learned potentials proposed, and r²SCAN+rVV10, optB88-vdW and RPBE are single points on those structures. optB88-vdW is close kin to rev-vdW-DF2, so their agreement shows little, and RPBE has no dispersion, so it binds large fragments too weakly. A star marks what is adsorbed. Each fragment is alone in its cell on a clean face, where a film that grows is crowded and rough. Energies are electronic, with no zero-point energy unless they say so. The slab is Mo28Si56, with its lowest 42 atoms held, in a cell of 1.25 nm² by 22.5 Å, with a dipole correction. Its k-mesh is 2×2 shifted for structures and 3×3 for energies, which are extrapolated from a Gaussian smearing of 0.2 eV. Each energy had a search for lower electronic states. rev-vdW-DF2's also tested for a magnet, and the other methods have spin only where it found one. Free molecules and solids were relaxed in rev-vdW-DF2 too, in cells and meshes of their own, and each method has one cutoff for them and the slab. Atoms count as bonded within 1.22 times the sum of their covalent radii plus 0.1 Å, and hollows of different stacking aren't told apart. Wavenumbers are with the slab held still, so by the reduced mass the stretch of a bond to one of its atoms is too low, by up to about half where that atom is much the lighter.", "search": "The learned potential PET-MAD relaxed 112 starts, which were made by docking it at random sites. It then tried 64 changes to the lowest. Another learned potential relaxed 144 more starts. DFT relaxed 3 of the proposed structures.", "known_errors": ["Against 9 binding energies of H, O and small molecules on Ru, Rh and Ir, derived from measurements, the mean absolute error was 0.33 eV (29% of the mean size) in rev-vdW-DF2, 0.49 (43%) in r²SCAN+rVV10, 0.33 (29%) in optB88-vdW and 0.29 (25%) in RPBE. In rev-vdW-DF2, all of them were too strong. RPBE's error is mostly that of NH₃ and two alkanes, which it binds too weakly or not at all. In rev-vdW-DF2, 7 differences between them of over 0.2 eV (0.61 on average) were 25% off, and 100% had the right sign. So rev-vdW-DF2 missed our pass mark (0.2 eV and 25%, with differences under 50% off and 85% right in sign). Trends between faces are barely tested. No measured case had a halogen, a precursor or a large ligand, or was on Mo or a compound.", "In all 26 whole reactions that were checked against tabulated enthalpies (of metal halides, carbonyls and RuO₄), all four methods put the way from the gaseous precursor to the film too far uphill, by a mean 1.6 to 1.9 eV a molecule (47% to 57% of the mean size). Their spread doesn't show this error, and how it's shared among the steps is unknown.", "A random 75 early fragments were searched again, about three times as hard and from another seed. In rev-vdW-DF2 that found a state over 0.1 eV lower (3% of a mean formation energy) in 6 of them, by at most 0.8 eV. The larger ones among them had had about 50 to 65 starts on PET-MAD, where later ones have 112."], "adsorption_energy_eV": {"reaction": "MoOI(g) → MoOI*", "unpaired_electrons_in_the_gas": 3, "rev-vdW-DF2": -5.66, "r²SCAN+rVV10": -5.55, "optB88-vdW": -5.57, "RPBE": -4.23, "range": "1.43 eV, 27% of their mean size (0.11 eV without RPBE)", "signs": "agree"}, "formation_energy_eV": {"reaction": "Mo(solid) + HI(g) + H2O(g) → MoOI* + 1.5 H2(g)", "rev-vdW-DF2": -2.23, "r²SCAN+rVV10": -2.32, "optB88-vdW": -2.42, "RPBE": -1.52, "range": "0.90 eV, 42% of their mean size (0.19 eV without RPBE)", "signs": "agree"}, "desorption": {"about": "Whole, by detailed balance with an ideal gas, assuming that every collision sticks with no barrier, on 15 sites a nm². It may react sooner. The adsorbate's atoms vibrate harmonically on a rigid slab, with imaginary modes and those under 50 cm⁻¹ raised to that, which understates the entropy of what is loosely bound.", "°C": [200, 300, 400], "rev-vdW-DF2_zero_point_change_on_adsorbing_eV": 0.05, "free_energy_of_adsorption_at_10_Pa_eV": {"rev-vdW-DF2": [-4.15, -3.85, -3.55], "r²SCAN+rVV10": [-4.04, -3.73, -3.43], "optB88-vdW": [-4.06, -3.75, -3.46], "RPBE": [-2.71, -2.41, -2.11]}, "log10_rate_constant_per_s": {"rev-vdW-DF2": [-40.5, -30.2, -22.9], "r²SCAN+rVV10": [-39.3, -29.2, -22.1], "optB88-vdW": [-39.5, -29.3, -22.2], "RPBE": [-25.2, -17.5, -12.2], "range": [15.3, 12.7, 10.7], "range_without_RPBE": [1.2, 1.0, 0.8]}}, "in_rev-vdW-DF2": {"bonded": "Mo to 2 Mo and 2 Si; I to 1 Mo; O to 1 Mo", "bonds_to_the_slab_Å": {"Mo1–Si(s)": [2.37, 2.38], "Mo1–Mo(s)": [2.84, 3.06], "I2–Mo(s)": [2.91], "O3–Mo(s)": [2.07]}, "own_bonds_Å": {"Mo1–I2": 2.74, "Mo1–O3": 1.8}, "bader_charge_e": -0.68, "bader_charges_e": {"Mo1": 0.69, "I2": -0.43, "O3": -0.95}, "work_function_eV": {"clean": 4.45, "with_it": 4.52}, "d_band_centre_of_the_bonded_atoms_when_clean_eV": -0.11, "largest_move_of_a_slab_atom_Å": 0.22, "wavenumbers_cm-1": "35 65 90 129 171 177 246 399 725", "poses_and_their_eV_above_it_on_the_structures_mesh": [["Mo to 2 Mo and 2 Si; I to 1 Mo; O to 1 Mo", 0.0], ["Mo to 2 Mo and 2 Si; I to 1 Mo; O to 1 Mo and 1 Si", 0.09]], "structure_Å": "Mo1 0.00 0.00 1.87; I2 2.40 0.82 2.89; O3 -1.71 -0.55 2.06; Si(s) -0.30 1.48 0.04; Si(s) 0.65 -1.39 0.06; Mo(s) -2.01 -0.76 0.02; Mo(s) 2.28 0.79 -0.02"}, "run_times": ["a search for a fragment's poses with the learned potential PET-MAD (87 atoms): 792 s on 16 vCPUs (Intel Xeon).", "relaxations with a learned potential, and not DFT (87 atoms): 13 s on one shared H100.", "rev-vdW-DF2 relaxation of a slab, 4 runs (84 to 87 atoms): 23 to 276 s each on 16 vCPUs (AMD EPYC, Intel Xeon).", "rev-vdW-DF2 single point on a slab, with a search for lower electronic states, 3 runs (84 to 87 atoms): 35 to 329 s each on 16 vCPUs (AMD EPYC, Intel Xeon).", "r²SCAN+rVV10 single point on a slab, with a search for lower electronic states, 2 runs (84 to 87 atoms): 246 to 251 s each on 16 vCPUs (Intel Xeon).", "optB88-vdW single point on a slab, with a search for lower electronic states, 2 runs (84 to 87 atoms): 55 to 63 s each on 16 vCPUs (Intel Xeon).", "RPBE single point on a slab, with a search for lower electronic states, 2 runs (84 to 87 atoms): 34 to 101 s each on 16 vCPUs (AMD EPYC, Intel Xeon).", "rev-vdW-DF2 force constants of an adsorbate by finite differences in the DFT code (87 atoms): 203 s on 16 vCPUs (AMD EPYC)."]}